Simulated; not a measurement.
{"material": "amorphous SiO₂/largely crystalline HfO₂ with an oxide layer of 75% Ag and 25% C", "family": "dipole layers between amorphous silica and largely crystalline hafnia", "design": {"dopant": "C", "codopant": "Ag", "share": 75}, "added_cations_1e14_per_cm2": {"Ag": 5.44, "C": 1.81}, "method": "Learned potentials made this structure. NEP89 quenched the two films, and PET-MAD relaxed them, and then, with every mass set to 25 u, melted the middle of the stack at 5000 K, held it at 3200 K for 4.5 ps, cooled it to 1400 K in 9 ps and then to 100 K, and relaxed it. r²SCAN at 500 eV (PAW, Γ point, dipole correction) then relaxed it for up to 12 steps, towards 0.12 eV/Å. Atoms tagged 0 stayed where the potentials put them, and those tagged 2 moved as one body. The undoped stacks' and crystalline oxides' values were calculated beforehand in the DFT code, with the same PAW files. A threshold shift is the vacuum step of a blank, which is the same stack with a layer of HfO₂, less this stack's. In trials with C alone, no chain of bonds joined the silica to the hafnia in 12 of 16 cells. The shift of such a cell is that of two separate faces with the oxide between them, and not of a bonded gate stack. About half of the carbon was free CO₂.", "check_against_measurements": "This method missed its check: for six elements, differences between mean shifts were 0.32 V off, where 0.25 was allowed and predicting no change gives 0.44. That supports a large change's direction, and not its size. The other quantities are unchecked. No measured shift was compared for Ag. No measured shift was compared for C.", "limits": "There is no silicon channel, gate metal or fixed charge, and the layer was put at the interface by hand. The potentials have no explicit long-range electrostatics. PET-MAD's energies favour large dipoles more than r²SCAN's do, so it probably exaggerates differences between layers. The slab's free faces can set its gap. The melt's height is fixed by an assumed volume for each oxide, which the added thickness mostly repeats.", "note": "This is one small glass. Its step scatters from glass to glass by 0.6 to 1.2 V, depending on the layer, so only the mean of many is a prediction. A state's shares are as the DFT code divides it among the atoms, and another division would give other shares.", "zero_of_the_shifts": "The blank only adds HfO₂ to HfO₂, which should shift nothing, yet its vacuum step lies 0.26 ± 0.05 V from that of the stack with no layer, for an unknown cause. So the zero of these shifts is unsure by about that much, and those from the blank were mostly more negative than the measured ones.", "threshold_shift_of_all_cells_V": {"mean": -0.906, "standard_error": 0.093, "cells": 125, "mean_from_the_stack_with_no_layer": -0.631}, "r2SCAN": {"vacuum_step_hafnia_less_silica_eV": 0.763, "slab_gap_eV": 1.553, "highest_filled_state_shares": {"O": 0.37, "Si": 0.01, "Hf": 0.02, "Ag": 0.61, "C": 0.0}, "lowest_empty_state_shares": {"O": 0.47, "Si": 0.1, "Hf": 0.0, "Ag": 0.43, "C": 0.0}, "threshold_shift_V": -2.053, "largest_force_left_eV_per_angstrom": 0.3, "dopants": {"Ag": {"effective_coordination_number": 2.66, "oxygen_bond_angstrom": 2.245, "share_of_its_oxygens_on_Si": 0.58, "share_of_its_oxygens_on_Hf": 0.42}, "C": {"effective_coordination_number": 2.0, "oxygen_bond_angstrom": 1.159, "share_of_its_oxygens_on_Si": 0.0, "share_of_its_oxygens_on_Hf": 0.5}}, "Si_O_Si_bridges": 45, "oxygens_on_one_Si": 5, "O_O_bonds": 0}, "structure_from_the_learned_potentials": {"cell_angstrom": [10.5, 10.5, 29.0], "elements": "O O O Si O Si Si Si Si O O O Si O O Si O O Si O Si O O Si O Si O Si O Si O O O O O Si O O Si O Si O O O O O O Si O O O O O O O Si O Si Si Si Si O Si O O O O O Si O O O O Hf O Hf Hf O O O O O O O O O Hf Hf O O O Hf O Hf O O O O Hf O Hf O O O Hf O Hf Hf O O O O Hf Hf Hf O Hf Hf O Hf O O O Hf Hf Hf O O O Hf O Hf O O O O O O O O Hf O O O Ag O C O O O Ag O O O Ag Ag Ag Ag C", "tags": "101001111001011111000011000010001111110101010010000100011110101101010100221221221222211121211122222122112111212212211112111122121221112121111222111111111111111", "positions_angstrom": [[2.742, 5.537, 10.256], [8.64, 5.703, 7.549], [2.21, 9.773, 9.168], [5.654, 4.928, 6.739], [6.681, 10.021, 8.848], [5.358, 0.306, 8.57], [9.822, 2.211, 12.822], [4.065, 6.428, 10.682], [1.592, 4.873, 9.32], [6.353, 4.644, 8.185], [8.553, 8.902, 7.43], [0.906, 2.092, 12.369], [1.719, 0.686, 8.53], [5.545, 1.496, 12.314], [9.172, 6.209, 11.468], [9.55, 10.157, 11.317], [4.768, 0.811, 10.011], [0.663, 10.15, 11.471], [2.967, 1.622, 5.96], [2.766, 3.223, 5.649], [8.082, 9.222, 8.928], [2.188, 3.916, 8.018], [7.881, 7.852, 9.792], [1.573, 0.995, 11.411], [8.873, 7.211, 5.401], [7.969, 4.474, 8.395], [9.904, 9.843, 5.389], [2.728, 4.519, 6.603], [9.316, 3.68, 12.26], [0.227, 0.651, 5.93], [0.451, 7.987, 6.771], [4.494, 1.259, 5.467], [9.002, 1.04, 11.958], [9.16, 10.121, 9.733], [8.311, 4.354, 9.934], [3.393, 8.742, 8.773], [1.551, 1.586, 9.867], [6.799, 7.345, 12.182], [8.563, 2.838, 6.008], [3.067, 0.642, 11.928], [8.208, 5.837, 5.978], [6.08, 0.924, 14.91], [2.876, 1.287, 7.555], [5.136, 9.434, 12.074], [8.455, 3.114, 7.621], [5.592, 3.574, 5.873], [4.164, 6.939, 12.243], [9.53, 8.482, 6.217], [0.432, 0.506, 7.546], [6.58, 5.996, 5.93], [1.726, 0.815, 5.268], [4.104, 7.913, 9.952], [4.114, 5.325, 6.864], [0.811, 6.047, 8.557], [7.326, 1.817, 5.592], [8.19, 7.514, 11.363], [5.377, 7.963, 14.356], [4.616, 0.369, 11.601], [5.362, 7.943, 12.766], [1.43, 6.865, 7.305], [6.14, 1.938, 13.731], [1.761, 5.754, 6.154], [9.495, 4.67, 11.012], [0.435, 4.315, 10.312], [8.563, 4.352, 5.322], [5.303, 5.464, 10.405], [5.712, 1.647, 7.706], [4.43, 9.655, 7.918], [5.797, 2.002, 6.135], [8.955, 8.809, 11.999], [2.737, 7.598, 7.935], [9.898, 2.016, 5.626], [8.198, 3.057, 21.918], [9.672, 10.056, 23.303], [1.515, 6.594, 18.104], [9.674, 3.056, 23.303], [1.835, 8.306, 22.2], [4.279, 8.324, 19.855], [0.468, 4.804, 23.67], [2.948, 6.556, 21.915], [7.608, 4.984, 16.311], [5.669, 6.558, 21.721], [8.527, 1.307, 23.731], [3.276, 4.806, 23.729], [8.196, 6.559, 21.919], [10.126, 6.821, 15.018], [5.408, 3.068, 19.595], [2.81, 8.301, 18.466], [0.467, 8.306, 23.674], [9.555, 4.803, 19.773], [5.668, 10.056, 21.722], [5.422, 10.053, 19.572], [4.276, 1.302, 19.813], [0.124, 6.542, 19.578], [0.421, 3.055, 21.715], [5.716, 1.305, 23.678], [2.95, 3.056, 21.915], [8.527, 8.308, 23.732], [4.422, 3.055, 23.305], [4.002, 10.034, 17.959], [7.085, 1.307, 22.207], [3.274, 1.307, 23.728], [1.549, 3.015, 18.118], [1.544, 10.058, 18.092], [7.087, 4.807, 22.205], [6.729, 6.711, 18.13], [5.392, 6.553, 19.572], [0.152, 10.059, 19.589], [0.419, 10.055, 21.716], [3.996, 3.04, 17.931], [0.419, 6.556, 21.716], [8.528, 4.808, 23.73], [8.091, 8.32, 18.444], [7.083, 8.307, 22.208], [1.837, 4.804, 22.2], [1.571, 1.276, 20.061], [2.772, 4.838, 18.376], [2.775, 1.286, 18.457], [6.739, 2.933, 18.118], [4.419, 10.055, 23.306], [6.738, 10.066, 18.01], [9.225, 10.087, 18.082], [1.579, 4.814, 20.024], [8.019, 4.845, 18.227], [1.836, 1.306, 22.199], [9.672, 6.556, 23.303], [9.542, 8.318, 19.88], [5.716, 4.805, 23.675], [4.246, 4.783, 19.773], [4.42, 6.554, 23.305], [5.671, 3.055, 21.721], [8.103, 1.307, 18.479], [6.822, 8.383, 20.063], [6.769, 4.807, 19.977], [3.274, 8.306, 23.727], [3.968, 6.581, 18.019], [0.467, 1.307, 23.671], [6.816, 1.252, 20.068], [1.574, 8.327, 20.059], [9.541, 1.318, 19.906], [0.125, 3.08, 19.566], [2.947, 10.056, 21.916], [8.196, 10.057, 21.919], [5.715, 8.306, 23.68], [4.899, 3.328, 9.84], [9.59, 2.022, 14.358], [9.335, 7.504, 15.496], [2.428, 4.856, 15.994], [9.22, 3.001, 18.029], [6.526, 3.443, 13.825], [8.6, 3.511, 15.332], [2.631, 4.194, 13.785], [8.538, 8.225, 15.958], [9.224, 6.61, 18.069], [6.037, 4.587, 12.168], [6.322, 6.305, 15.33], [5.229, 2.22, 16.377], [5.543, 9.343, 16.083], [2.53, 4.516, 14.884]]}, "structure_after_r2SCAN": {"cell_angstrom": [10.5, 10.5, 29.0], "elements": "O O O Si O Si Si Si Si O O O Si O O Si O O Si O Si O O Si O Si O Si O Si O O O O O Si O O Si O Si O O O O O O Si O O O O O O O Si O Si Si Si Si O Si O O O O O Si O O O O Hf O Hf Hf O O O O O O O O O Hf Hf O O O Hf O Hf O O O O Hf O Hf O O O Hf O Hf Hf O O O O Hf Hf Hf O Hf Hf O Hf O O O Hf Hf Hf O O O Hf O Hf O O O O O O O O Hf O O O Ag O C O O O Ag O O O Ag Ag Ag Ag C", "tags": "101001111001011111000011000010001111110101010010000100011110101101010100221221221222211121211122222122112111212212211112111122121221112121111222111111111111111", "positions_angstrom": [[2.768, 5.564, 10.259], [8.64, 5.703, 7.549], [2.198, 9.769, 9.16], [5.654, 4.928, 6.739], [6.681, 10.021, 8.848], [5.36, 0.32, 8.589], [9.768, 2.23, 12.852], [4.091, 6.46, 10.71], [1.617, 4.888, 9.328], [6.353, 4.644, 8.185], [8.553, 8.902, 7.43], [0.863, 2.083, 12.41], [1.719, 0.686, 8.53], [5.502, 1.575, 12.336], [9.184, 6.218, 11.453], [9.539, 10.17, 11.319], [4.794, 0.848, 10.028], [0.652, 10.158, 11.467], [2.967, 1.622, 5.96], [2.766, 3.223, 5.649], [8.082, 9.222, 8.928], [2.188, 3.916, 8.018], [7.906, 7.846, 9.776], [1.547, 1.011, 11.43], [8.873, 7.211, 5.401], [7.969, 4.474, 8.395], [9.904, 9.843, 5.389], [2.728, 4.519, 6.603], [9.306, 3.683, 12.227], [0.227, 0.651, 5.93], [0.451, 7.987, 6.771], [4.494, 1.259, 5.467], [8.987, 1.038, 11.978], [9.145, 10.139, 9.734], [8.332, 4.359, 9.923], [3.389, 8.745, 8.779], [1.531, 1.583, 9.871], [6.8, 7.366, 12.141], [8.563, 2.838, 6.008], [3.052, 0.662, 11.916], [8.208, 5.837, 5.978], [5.868, 1.1, 14.993], [2.876, 1.287, 7.555], [5.162, 9.48, 12.061], [8.455, 3.114, 7.621], [5.592, 3.574, 5.873], [4.197, 6.99, 12.269], [9.53, 8.482, 6.217], [0.432, 0.506, 7.546], [6.58, 5.996, 5.93], [1.726, 0.815, 5.268], [4.105, 7.929, 9.956], [4.114, 5.325, 6.864], [0.811, 6.047, 8.557], [7.326, 1.817, 5.592], [8.204, 7.522, 11.352], [5.506, 8.081, 14.364], [4.612, 0.412, 11.623], [5.403, 8.003, 12.789], [1.43, 6.865, 7.305], [6.052, 2.039, 13.775], [1.761, 5.754, 6.154], [9.513, 4.681, 11.005], [0.461, 4.334, 10.322], [8.563, 4.352, 5.322], [5.335, 5.512, 10.413], [5.712, 1.647, 7.706], [4.422, 9.673, 7.939], [5.797, 2.002, 6.135], [8.956, 8.816, 11.989], [2.737, 7.598, 7.935], [9.898, 2.016, 5.626], [8.842, 3.837, 21.93], [10.315, 10.836, 23.314], [2.206, 7.354, 18.119], [10.317, 3.836, 23.314], [2.478, 9.086, 22.211], [4.934, 9.098, 19.87], [1.111, 5.584, 23.682], [3.591, 7.336, 21.926], [8.392, 5.666, 16.26], [6.312, 7.338, 21.732], [9.17, 2.087, 23.743], [3.919, 5.586, 23.74], [8.84, 7.339, 21.93], [10.575, 7.756, 14.922], [6.058, 3.844, 19.61], [3.476, 9.067, 18.492], [1.11, 9.087, 23.685], [10.212, 5.59, 19.75], [6.311, 10.836, 21.733], [6.092, 10.824, 19.578], [4.933, 2.062, 19.828], [0.794, 7.327, 19.576], [1.065, 3.835, 21.726], [6.359, 2.086, 23.689], [3.593, 3.836, 21.926], [9.171, 9.088, 23.743], [5.065, 3.835, 23.316], [4.697, 10.791, 17.952], [7.728, 2.087, 22.218], [3.918, 2.087, 23.74], [2.215, 3.801, 18.108], [2.235, 10.832, 18.121], [7.73, 5.587, 22.216], [7.41, 7.474, 18.111], [6.075, 7.332, 19.58], [0.827, 10.834, 19.597], [1.062, 10.835, 21.727], [4.671, 3.813, 17.977], [1.063, 7.337, 21.728], [9.172, 5.589, 23.742], [8.755, 9.109, 18.463], [7.726, 9.088, 22.22], [2.48, 5.585, 22.211], [2.232, 2.074, 20.059], [3.466, 5.595, 18.42], [3.46, 2.073, 18.47], [7.406, 3.729, 18.13], [5.062, 10.836, 23.317], [7.433, 10.828, 18.06], [9.921, 10.861, 18.086], [2.23, 5.581, 20.036], [8.714, 5.637, 18.229], [2.479, 2.087, 22.21], [10.316, 7.337, 23.314], [10.196, 9.097, 19.889], [6.36, 5.586, 23.687], [4.912, 5.572, 19.818], [5.063, 7.335, 23.317], [6.314, 3.835, 21.732], [8.786, 2.067, 18.506], [7.469, 9.129, 20.069], [7.44, 5.587, 19.97], [3.918, 9.086, 23.738], [4.662, 7.353, 18.027], [1.11, 2.087, 23.682], [7.468, 2.047, 20.074], [2.219, 9.094, 20.068], [10.207, 2.086, 19.926], [0.798, 3.856, 19.566], [3.59, 10.837, 21.927], [8.839, 10.837, 21.93], [6.358, 9.086, 23.692], [5.082, 3.34, 10.076], [9.428, 2.107, 14.371], [9.77, 8.359, 15.479], [3.311, 5.625, 15.954], [9.887, 3.767, 18.049], [6.519, 3.522, 13.869], [8.894, 3.867, 15.356], [3.375, 4.401, 13.99], [8.947, 9.026, 15.985], [9.911, 7.408, 18.043], [6.198, 4.798, 12.257], [6.852, 6.76, 15.393], [6.324, 2.843, 16.448], [5.748, 9.56, 16.168], [3.337, 5.009, 14.97]]}, "run_times": ["melt and quench of 2 cells with the learned potential PET-MAD, 64 runs (159 atoms): 2,135 to 7,452 s each on 4 vCPUs (AMD EPYC, Intel Xeon).", "r²SCAN relaxation, 126 runs (159 atoms): 114 to 886 s each on 16 vCPUs (AMD EPYC, Intel Xeon).", "HSE06 single point, 4 runs (159 atoms): 567 to 666 s each on 16 vCPUs (AMD EPYC, Intel Xeon)."]}